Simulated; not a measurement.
{"formula": "CuFeV2O7", "space_group": "C2", "property": "altermagnetism and spin splitting", "method": {"name": "r²SCAN+U (U = 2.5 eV on Fe and 1 eV on V)", "program": "dft", "known_error": "Its classing of a given order agreed with a second analysis for all 137 antiferromagnets in our tests, so it is as sure as the calculated order and structure."}, "notes": ["The remaining notes are on the crystal's structure and ground state.", "r²SCAN binds monovalent Cu in oxides too weakly against divalent Cu and the metal, by about 0.1 eV for each Cu atom in our test against measurement. So it makes Cu₂O unstable against CuO and Cu, though the real one is stable.", "In our tests on oxides, the gap in r²SCAN with a U missed measured ones by 0.5 eV on average, and was about as often too wide as too narrow.", "r²SCAN+U can choose the wrong magnetic order, or give one to a crystal that really has none."], "structure": {"cell": {"a": 6.806, "b": 8.171, "c": 4.951, "beta": 105.97}, "sites": [["Cu", "2a", 0, 0, 0], ["Fe", "2a", 0, 0.3726, 0], ["V", "4c", 0.2161, 0.7196, 0.4058], ["O", "2b", 0, 0.7921, 0.5], ["O", "4c", 0.0966, 0.1917, 0.2797], ["O", "4c", 0.158, 0.5353, 0.2584], ["O", "4c", 0.2493, 0.8609, 0.1612]], "relaxed_in": "r²SCAN+U (U = 2.5 eV on Fe and 1 eV on V)", "starting_structure": "a calculated one from the Open Quantum Materials Database"}, "values": {"is_altermagnet": false, "largest_spin_moment_within_a_sphere_μB": 3.94}, "ground_state": {"method": "r²SCAN+U", "program": "dft", "energy_above_hull_meV_per_atom": 12, "magnetic_order": "antiferromagnetic"}, "notes_on_the_results": {"notes": ["In the calculated order, spins are opposed in all of the Fe–Fe pairs at 4.95 Å and in all at 5.32 Å. The real crystal's pattern can be another.", "It isn't an altermagnet, since a translation takes one spin's atoms to the other's, which makes the two spins' bands the same at every k-point. None of the orders that were searched is one."]}}